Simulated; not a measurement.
{"formula": "MgAl2O4", "space_group": "Fd-3m", "property": "point defect", "of": {"defect": "Cl on O's site"}, "method": {"name": "HSE06 supercell at one k-point, with the atoms relaxed from where r²SCAN left them after a search in PBEsol, and corrected for its size, with r²SCAN's changes of energy in a larger supercell of 182 atoms", "program": "VASP 6.6.1, with our DFT code for the band gap and the permittivities, and pydefect 0.10.1 for the correction", "known_error": "Twenty donors' levels were 0.13 eV from measured ones on average, but the eight deeper than 0.1 eV were 0.3 off and the worst 1.2; those tests had no larger supercell and no relaxation in the hybrid."}, "notes": ["Charges from +1 to −1 were calculated, in a supercell of 84 atoms whose images lie 9.9 Å apart. There, at one mean-value k-point, away from Γ, VASP relaxed nine defect structures with PBEsol, and then, with r²SCAN, the best at each charge that the defect held. A relaxation stops, often at its first step in the second functional, once it is predicted to gain under 4 meV more in the first or 8 meV in the second, and that gain is counted. One that runs out of steps may have up to 50 meV left. The size correction (after Kumagai and Oba) uses a static permittivity of 7.9.", "Only the nearest neighbours are listed, so longer bonds may be left out.", "The remaining notes are on the crystal's structure and ground state.", "The gap in r²SCAN is typically 20 to 30% too narrow, by our tests."], "caution": "Some of these results are doubtful; see the notes after them.", "structure": {"origin_choice": 2, "cell": {"a": 8.085}, "sites": [["Mg", "8a", 0.125, 0.125, 0.125], ["Al", "16d", 0.5, 0.5, 0.5], ["O", "32e", 0.2636, 0.2636, 0.2636]], "relaxed_in": "r²SCAN", "starting_structure": "a measured one from the Crystallography Open Database"}, "values": {"host_band_gap_eV": 7.18, "stable_charges": [1, 0], "further_charges_may_be_stable": true, "transition_levels": [{"charges": "+1/0", "above_valence_band_eV": null, "below_conduction_band_eV": null}]}, "ground_state": {"method": "r²SCAN", "program": "our DFT code", "energy_above_hull_meV_per_atom": 0, "magnetic_order": "none"}, "notes_on_the_results": {"notes": ["VASP then relaxed the perfect cell and two of the defect's structures in HSE06, on the same lattice. The perfect cell's atoms hardly moved. The valence-band top is the perfect cell's highest level, moved by r²SCAN's step from its k-point to the true top, and the gap of 7.2 eV is HSE06's by our DFT code.", "With r²SCAN, VASP also relaxed the states that are stable or nearly so in a larger supercell, of 182 atoms whose images lie 12.8 Å apart, and corrected them likewise. That changed their energies by −0.08 eV at +1. HSE06 wasn't run in that cell, and its energies at those charges are given the same changes.", "As the Fermi level rises through the gap, the defect's charge goes from +1 to 0. (+1/0) isn't settled: at a charge of 0, the search for a trapped electron found only one that has at most a quarter of its orbital on any one atom, and whose depth this method can't give. It isn't known whether the defect can turn negative.", "Counting from the valence-band top, the study from r²SCAN's energies, in the same gap, has (+1/0) not settled.", "At a charge of +1, it has 3 Al at 2.30 to 2.33 Å and 1 Mg at 2.38 Å, where O had 3 Al at 1.92 Å and 1 Mg at 1.94 Å, and lies 0.4 Å off the site, and one Mg atom has moved 0.9 Å away from the defect's site.", "In HSE06 some of the charge is in a band at a charge of 0, so that state is left out.", "The defect's own relaxation in HSE06 gained 0.01 eV at +1.", "These further numbers aren't settled. A state at a charge of 0 isn't counted, since some of the charge is in a band. If it is counted, then by HSE06's own states, at +1 and 0, (+1/0) lies 0.47 eV inside the conduction band. The energy of an electron in a wide orbital depends on the cell. At its one k-point, the perfect crystal's lowest empty level lies 0.79 eV above the conduction-band bottom, and the electron gains up to 0.17 eV by exchange with itself.", "HSE06 often makes so wide a gap too narrow, by a few tenths of an eV or, in the widest, by over 2 eV, so levels may lie further from one edge or both than is given, and one just inside the true gap may be missed."]}, "run_times": {"this_property": ["Our DFT code, r²SCAN single point (14 atoms, 4×4×4 k-mesh): 5 s on 4 vCPUs (AMD EPYC).", "Our DFT code, HSE06 single point with band energies (14 atoms, 4×4×4 k-mesh, bands at 1 k-point): 14 s on 16 vCPUs (AMD EPYC).", "Our DFT code, r²SCAN single point with band energies (14 atoms, 5×5×5 k-mesh, bands at 4 k-points): 4 s on 4 vCPUs (AMD EPYC).", "Our DFT code, r²SCAN DFPT Γ-point phonons, permittivity and Born charges with their ground state (14 atoms, 4×4×4 k-mesh, 4×4×4 k-mesh for the density and further k-points of its own for the field's response): 30 s on 4 vCPUs (AMD EPYC).", "pydefect, finite-size charge corrections, 14 runs: 2 to 4 s each on 4 vCPUs (AMD EPYC), summing to 45 s.", "Its runs, timed or not, include those on the perfect crystal, and the semilocal search for the defect's structures."]}}